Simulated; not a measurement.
{"formula": "Ca", "space_group": "Fm-3m", "property": "relaxed structure and ground state", "method": {"name": "r²SCAN", "program": "dft", "in_general": "The crystal is relaxed with density functional theory in a plane-wave PAW code, using r²SCAN, a meta-GGA functional, with spin. DFT starts from a learned potential's guess (PET-MAD or PET-OMat) where that lies near the starting structure, and from the starting structure too where the guess goes far. A few collinear magnetic orders are tried wherever a moment survives, and the relaxation keeps the starting symmetry unless such an order lowers it. All this is at 0 K, for perfectly ordered crystals, without zero-point energy, spin–orbit coupling, a Hubbard U or long-range dispersion forces."}, "values": {"volume_Å3_per_atom": 43.15, "density_g_per_cm3": 1.54, "formation_energy_eV_per_atom": 0.0, "cohesive_energy_eV_per_atom": 2.08, "band_gap_eV": 0.0, "magnetic_order": "none"}, "structure": {"cell": {"a": 5.568}, "sites": [["Ca", "4a", 0, 0, 0]], "relaxed_in": "r²SCAN", "starting_structure": "a measured one from the Crystallography Open Database", "before_relaxation": {"space_group": "Fm-3m", "cell": {"a": 5.588}, "sites": [["Ca", "4a", 0, 0, 0]]}}, "measured": ["Measured at 299 K: a = 5.588 Å (Bernstein and Smith, Acta Crystallographica, 1959; COD 9011033). The relaxed volume is 1.1% smaller."], "notes_on_the_results": {"notes": ["Relaxed Ca: space group Fm-3m, 1 atom in the primitive cell, 43.15 Å³ per atom, 1.54 g/cm³", "Neighbours: Ca has 12 Ca at 3.94 Å [cuboctahedron].", "Formation energy: 0.000 eV per atom, from fcc Ca (space group Fm-3m).", "Magnetism: no moments survive from a start with parallel spins. The first, coarse run had moments, which died in the relaxation.", "Band gap (r²SCAN): none, so it is a metal. The density of states at the Fermi level, averaged over about 0.1 eV, is 1.25 per eV per atom."]}, "run_times": {"this_calculation": ["r²SCAN single point (1 atom, 6×6×6 k-mesh, spin-polarised): 1 s on 4 vCPUs (AMD EPYC).", "r²SCAN relaxation, 3 runs (1 atom): from 4 s (17×17×17 k-mesh, 4 steps) to 5 s (13×13×13 k-mesh, spin-polarised, 2 steps) on 4 vCPUs (AMD EPYC), summing to 14 s.", "r²SCAN single point with band energies (1 atom, 1,024 k-points, bands at 177 k-points): 1 s on 4 vCPUs (AMD EPYC).", "Together these used 64 vCPU-seconds."]}}